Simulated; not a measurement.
{"formula": "Zn2SnO4", "space_group": "Imma", "property": "point defect", "of": {"defect": "interstitial Zn"}, "method": {"name": "HSE06 supercell at one k-point, with the atoms held where r²SCAN left them after a search in PBEsol, and corrected for its size", "program": "VASP 6.6.1, with our DFT code for the band gap and the permittivities, and pydefect 0.10.1 for the correction", "known_error": "This sort of defect wasn't checked systematically, but donors' levels deeper than 0.1 eV were 0.3 eV from measured ones on average, and anion vacancies' 0.5 eV."}, "notes": ["Charges from +2 to 0 were calculated, in a supercell of 84 atoms whose images lie 10.5 Å apart. There, at one mean-value k-point, away from Γ, VASP relaxed seven defect structures with PBEsol, and then, with r²SCAN, the best at each charge that the defect held. A relaxation stops, often at its first step in the second functional, once it is predicted to gain under 4 meV more in the first or 8 meV in the second, and that gain is counted. One that runs out of steps may have up to 50 meV left. The size correction (after Kumagai and Oba) uses a static permittivity of 10.7 to 11.2 by axis.", "Only its likeliest places were calculated, so a lower one may have been missed. Only the nearest neighbours are listed, so longer bonds may be left out.", "The remaining notes are on the crystal's structure and ground state.", "The gap of an oxide of Zn, Cd, In or tetravalent Sn in r²SCAN is often half the real one."], "caution": "Some of these results are doubtful; see the notes after them.", "values": {"host_band_gap_eV": 2.82, "stable_charges": [2, 1, 0], "further_charges_may_be_stable": true, "transition_levels": [{"charges": "+2/+1", "above_valence_band_eV": 2.71, "below_conduction_band_eV": 0.11, "kind": "shallow donor"}, {"charges": "+1/0", "above_valence_band_eV": 2.79, "below_conduction_band_eV": 0.03, "kind": "shallow donor"}]}, "structure": {"cell": {"a": 5.996, "b": 6.236, "c": 8.672}, "sites": [["Zn", "4c", 0.25, 0.25, 0.25], ["Zn", "4e", 0, 0.25, 0.641], ["Sn", "4a", 0, 0, 0], ["O", "8h", 0, 0.0168, 0.2348], ["O", "8i", 0.2332, 0.25, 0.0008]], "relaxed_in": "r²SCAN", "starting_structure": "a calculated one from the Materials Project"}, "ground_state": {"method": "r²SCAN", "program": "our DFT code", "energy_above_hull_meV_per_atom": 19, "magnetic_order": "none"}, "notes_on_the_results": {"notes": ["VASP then ran HSE06 on two of the defect's structures and on the perfect cell, with the atoms held. Those are the states that were stable in r²SCAN or might become so, and the hybrid hasn't tested any other charge. The valence-band top is the perfect cell's highest level, moved by r²SCAN's step from its k-point to the true top, and the gap of 2.8 eV is HSE06's by our DFT code. These values leave out spin–orbit coupling, which hardly changes the ground state's gap.", "As the Fermi level rises through the gap, the defect's charge goes from +2 to +1, then 0. (+2/+1) is shallow: no deeper state of its electron was found, and a hydrogen-like model with a calculated band mass of 0.25 free-electron masses binds it by roughly 0.11 eV. (+1/0) is shallow: no deeper state of its electron was found, and a hydrogen-like model with a calculated band mass of 0.25 free-electron masses binds it by roughly 0.029 eV. No negative state was found to be stable in the gap.", "Counting from the valence-band top, the study from r²SCAN's energies, in the same gap, has (+2/+1) shallow, about 0.11 eV from the conduction-band bottom by a hydrogen-like model; (+1/0) shallow, about 0.029 eV from the conduction-band bottom by a hydrogen-like model.", "At a charge of +2, it has 4 O at 1.90 to 2.13 Å, and one Zn atom has moved 1.4 Å away from it.", "In HSE06 some of the charge is in a band at a charge of +1, so that state is left out.", "No run was made at a negative charge, since the search stops where PBEsol shows no level of the defect's own for more electrons, so such a state isn't ruled out.", "These further numbers aren't settled. A state at a charge of +1 isn't counted, since some of the charge is in a band. If it is counted, then by HSE06's own states, at +2 and +1, (+2/+1) lies 0.33 eV inside the conduction band. The energy of so spread an electron depends on the cell. At its one k-point, the perfect crystal's lowest empty level lies 1.03 eV above the conduction-band bottom, and the electron gains up to 0.13 eV by exchange with itself.", "A shallow level's depth isn't the hybrid's own, since the model takes its mass and permittivity from the study in r²SCAN. HSE06 often makes so wide a gap too narrow, by a few tenths of an eV or, in the widest, by over 2 eV, so levels may lie further from one edge or both than is given, and one just inside the true gap may be missed.", "The remaining notes are on the crystal's structure and ground state.", "Learned potentials relaxed some other structures of this formula and put them higher, and DFT didn't calculate them, so one may still be lower."]}, "run_times": {"this_property": ["Our DFT code, r²SCAN single point (14 atoms, 4×4×4 k-mesh): 7 s on 4 vCPUs (AMD EPYC).", "Our DFT code, HSE06 single point (14 atoms, 4×4×4 k-mesh): 36 s on 16 vCPUs (AMD EPYC).", "Our DFT code, r²SCAN single point with band energies (14 atoms, 5×5×5 k-mesh, bands at 4 k-points): 9 s on 4 vCPUs (AMD EPYC).", "Our DFT code, r²SCAN DFPT Γ-point phonons, permittivity and Born charges with their ground state (14 atoms, 5×5×5 k-mesh, further k-points of its own for the field's response): 59 s on 16 vCPUs (AMD EPYC).", "pydefect, finite-size charge corrections, 8 runs: 2 to 3 s each on 4 vCPUs (AMD EPYC), summing to 17 s.", "Its runs, timed or not, include those on the perfect crystal, and the semilocal search for the defect's structures."]}}